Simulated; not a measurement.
{"subject": "Diffusion of one Ta adatom on bare WC(0001), ending in W", "series": ["Adatoms on bare WC(0001), ending in W, in which the adatom changes", "Ta adatoms on bare faces of compounds and semiconductors, in which the substrate changes"], "substrate": "The cell has W₄₈C₃₆ and one adatom, in 10.07 × 10.07 Å at 120°, and is 24.0 Å high. The slab was cut from the bulk crystal, with 7 atomic layers, and W outermost on both sides. The lowest 3 are held at the bulk's places. Its lattice constants are r²SCAN+rVV10's. The clean slab was relaxed in each semilocal method, also from one random shake, which found nothing lower by over 0.02 eV.", "method": {"r²SCAN+rVV10": "Plane-wave PAW in the DFT code, with a cutoff of 450 eV (the middle of a smooth one), 3 × 3 k-points centred on Γ, Gaussian smearing of 0.15 eV extrapolated to zero, and a dipole correction. Spin is collinear, with a free moment. Each site and saddle is converged to 0.03 eV/Å on DFT's own forces, and each saddle's DFT curvature along its path is negative or nearly zero, unless a doubt says otherwise. Forces had an SCF tolerance of 1e-6 eV an atom, which is looser than the default. Each energy had the default, and the program's search for lower electronic states.", "rev-vdW-DF2": "Converged in the same way in the same cell, with a cutoff of 420 eV. Its points began at r²SCAN+rVV10's, and it had no search of its own for other sites or paths.", "RPBE": "Converged in the same way in the same cell, with a cutoff of 420 eV. Its points began at r²SCAN+rVV10's, and it had no search of its own for other sites or paths.", "search": "The learned potential PET-MAD-S v1.6.0 and then PET-OMAD-S v1.0.0, corrected to this case's 18 r²SCAN+rVV10 points, proposed the structures. From 6 unlike places it found 2 sites and traced 2 paths between sites. Exchange with the surface's atoms isn't covered. Every energy here is DFT's, but which sites a saddle joins, and the stability of each point in other directions, rest on that corrected potential.", "left_out": "The energies have no zero-point or thermal part, and no spin–orbit coupling. The cell is neutral, and the surface has no defects but those named."}, "known_errors": ["Against 87 measured barriers on flat faces, mostly of metals, r²SCAN+rVV10's median error is 26% (0.08 eV), more often too high than too low, which misses our mark of 20%. Between cases that share an adatom or a substrate and differ by over 0.1 eV, it has the right order in 169 of 186 pairs, with a mean error of 47% of the mean difference. The measurements have errors too, and those of different laboratories sometimes differ severalfold. Only 9 of them aren't on metals (Ge(001), Si(001), TiO2(110), graphene), and there the median error is 31% (0.09 eV), or 26% in PBEsol.", "Against 26 measured adsorption energies of metal atoms, nearly all on metals, r²SCAN+rVV10's median error is 26% (0.53 eV; always guessing the measured median gives 15%), and it binds too strongly in 21. That misses our mark of 10%.", "A harder search from other starts, begun on another potential, was made for 19 random cases of this sort (4 slower ones, on the less symmetric faces above all, had not ended, and may do worse). It changed 1 of 18 barriers by over 0.03 eV (+0.12 eV), and 3 more had a value in only one of the searches. Rearranged structures are only met by chance, and it met one over 0.1 eV below the usual search's lowest in 4 of those cases. In one its lowest site was 0.1 eV (3%) lower.", "Thicker or wider slabs of this sort weren't tried with an adatom."], "meanings": "An adsorption energy is from the clean slab and the free atom, and is negative where the atom binds. A barrier for hopping is the highest saddle on the lowest route that was found from the adatom's lowest site to a copy of it, less that site's energy. A structure counts as rearranged, and not as a site, if an atom of the slab has left its place, or if the adatom lies over 2 Å below where it would touch the slab from above (by covalent radii).", "energies_eV": {"barrier for hopping, in the easiest direction": {"r²SCAN+rVV10": 0.424, "rev-vdW-DF2": 0.391, "RPBE": 0.377}, "adsorption energy": {"r²SCAN+rVV10": -6.656, "rev-vdW-DF2": -6.638, "RPBE": -5.833}}, "agreement_between_methods": ["The barrier for hopping spans 0.047 eV among these 3 methods, or 12% of their mean size.", "The adsorption energy spans 0.823 eV among these 3 methods, or 13% of their mean size.", "They agree on the sign of each energy that more than one of them gives."], "rates_per_second": {"about": "At 25, 100, 250 and 400 °C, for crossing one copy of that saddle from the site that its barrier counts from, by transition-state theory with no tunnelling or recrossing. Every method takes r²SCAN+rVV10's prefactors, which treat the adatom alone, on a held slab, as a quantum harmonic oscillator. The prefactors haven't been checked against measurements, and an error of 0.1 eV in a barrier changes a rate 49-fold at 25 °C and 5.6-fold at 400 °C.", "hopping, in the easiest direction": {"prefactor": "2.3e12, 2.3e12, 2.3e12, 2.3e12 (from vibrations of 2.5, 2.5 and 5.5 THz at the site, and 3.2 and 4.8 THz across the saddle)", "r²SCAN+rVV10": "1.6e5, 4.3e6, 1.9e8, 1.5e9", "rev-vdW-DF2": "5.7e5, 1.2e7, 3.9e8, 2.7e9", "RPBE": "9.9e5, 1.9e7, 5.4e8, 3.5e9", "fastest_over_slowest": "6.2, 4.3, 2.8, 2.2"}}, "routes_in_r²SCAN+rVV10": {"barrier for hopping, in the easiest direction": "Routes of this height span the whole plane. On the corrected potential one of them has 2 moves, of 1.7 and 1.7 Å, and advances by (-2.5, 1.4) Å."}, "sites_and_saddles_in_r²SCAN+rVV10": {"lowest site": {"nearest_neighbours_A": "3 W at 2.60", "height_over_the_clean_slab's_outermost_atom_A": 1.96, "most_displaced_atom_of_the_slab": "W, by 0.05 Å", "adatom's_Bader_charge_e": 0.34, "adatom's_Hirshfeld_moment_muB": 0.0, "change_in_the_work_function_eV": -1.07, "atoms_around_the_adatom_A": "Ta 0.00 0.00 0.00; W 0.86 1.49 -1.94; W 0.86 -1.49 -1.94; W -1.72 0.00 -1.94; C 0.00 0.00 -3.30; W 3.34 0.00 -1.95; W -1.67 -2.90 -1.95; W -1.67 2.90 -1.95"}, "saddle of the hop": {"energy_over_the_lowest_site_eV": 0.424, "nearest_neighbours_A": "2 W at 2.51", "height_over_the_clean_slab's_outermost_atom_A": 1.99, "most_displaced_atom_of_the_slab": "W, by 0.07 Å", "adatom's_Bader_charge_e": 0.21, "adatom's_Hirshfeld_moment_muB": 0.51, "cell's_moment_muB": 0.54, "change_in_the_work_function_eV": -1.14, "adatom's_rough_share_of_the_motion_along_the_path": 0.95, "atoms_around_the_adatom_A": "Ta 0.00 0.00 0.00; W -0.05 1.52 -2.00; W -0.05 -1.52 -2.00; W 2.45 0.00 -1.95; W -2.55 0.00 -1.95; C -0.89 0.00 -3.34; C 1.65 1.45 -3.35; C 1.65 -1.45 -3.35"}, "other site 1": {"energy_over_the_lowest_site_eV": 0.089, "nearest_neighbours_A": "3 W at 2.60", "height_over_the_clean_slab's_outermost_atom_A": 1.97, "most_displaced_atom_of_the_slab": "C, by 0.05 Å", "adatom's_Bader_charge_e": 0.22, "adatom's_Hirshfeld_moment_muB": 0.0, "change_in_the_work_function_eV": -1.12, "atoms_around_the_adatom_A": "Ta 0.00 0.00 0.00; W 1.72 0.00 -1.95; W -0.86 -1.49 -1.95; W -0.86 1.49 -1.95; C 0.84 1.45 -3.30; C -1.68 0.00 -3.30; C 0.84 -1.45 -3.30; W 1.69 2.92 -1.95; W -3.38 0.00 -1.95; W 1.69 -2.92 -1.95"}}, "clean_surface": {"work_function_eV": {"r²SCAN+rVV10": 5.18, "rev-vdW-DF2": 5.11, "RPBE": 4.81}, "top_layer's_d_band_centre_from_the_Fermi_level_eV": {"r²SCAN+rVV10": {"W": 0.45}}}, "free_atom": {"moment_muB": {"r²SCAN+rVV10": 3.0, "rev-vdW-DF2": 3.0, "RPBE": 3.0}}, "run_times": ["r²SCAN+rVV10 relaxation of a clean slab (84 atoms): 477 s on 16 vCPUs (Intel Xeon).", "search for sites and paths on the learned potential PET-MAD-S v1.6.0 (85 atoms): 198 s on 8 vCPUs (AMD EPYC).", "r²SCAN+rVV10 single points that steer the search in the DFT code, 3 runs (85 atoms): 13 to 21 s each on one H100.", "search for sites and paths on the learned potential PET-OMAD-S v1.0.0, corrected to the DFT points so far, 3 runs (85 atoms): 92 to 132 s each on 8 vCPUs (AMD EPYC, Intel Xeon).", "r²SCAN+rVV10 points that settle a minimum, and its search for lower states, in the DFT code, 2 runs (85 atoms): 42 to 63 s each on one H100.", "r²SCAN+rVV10 points that settle a saddle, and its search for lower states, in the DFT code (85 atoms): 64 s on one H100.", "r²SCAN+rVV10 single point of a clean slab, with the search for lower states, in the DFT code (84 atoms): 567 s on 16 vCPUs (AMD EPYC).", "r²SCAN+rVV10 states of a free atom in the DFT code (1 atoms): 49 s on 8 vCPUs (AMD EPYC).", "r²SCAN+rVV10 single points for the adatom's vibrations in the DFT code, 2 runs (85 atoms): 28 to 37 s each on one H100.", "rev-vdW-DF2 relaxation of a clean slab, 2 runs (84 atoms): 36 to 369 s each on 16 vCPUs (AMD EPYC).", "rev-vdW-DF2 single point of a clean slab, with the search for lower states, in the DFT code (84 atoms): 295 s on 16 vCPUs (AMD EPYC).", "rev-vdW-DF2 states of a free atom in the DFT code (1 atoms): 31 s on 8 vCPUs (AMD EPYC).", "rev-vdW-DF2 points that settle a minimum, and its search for lower states, in the DFT code, 2 runs (85 atoms): 27 to 41 s each on one H100.", "rev-vdW-DF2 points that settle a saddle, and its search for lower states, in the DFT code (85 atoms): 53 s on one H100.", "RPBE relaxation of a clean slab, 2 runs (84 atoms): 22 to 275 s each on 16 vCPUs (AMD EPYC).", "RPBE single point of a clean slab, with the search for lower states, in the DFT code (84 atoms): 259 s on 16 vCPUs (AMD EPYC).", "RPBE states of a free atom in the DFT code (1 atoms): 17 s on 8 vCPUs (AMD EPYC).", "RPBE points that settle a minimum, and its search for lower states, in the DFT code, 2 runs (85 atoms): 27 to 32 s each on one H100.", "RPBE points that settle a saddle, and its search for lower states, in the DFT code (85 atoms): 42 s on one H100."]}